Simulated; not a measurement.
{"formula": "Y5RhZn4", "space_group": "P4/mmm", "property": "orbital make-up of the electronic states", "method": {"name": "r²SCAN, with Löwdin's projections of the states", "program": "our DFT code", "known_error": "In our tests on 61 crystals, our DFT code and VASP agreed within 0.05 eV on a centre and 1 point on a share nine times in ten, but another choice of orbitals often changes a share by 10 to 60% of itself, and typically moves a centre by 0.1 eV, or by 0.3 for an early metal's d and 0.7 for a metal's p."}, "notes": ["Our DFT code projects the states on free atoms' orbitals, made orthogonal by Löwdin's method, and our own script averages over energy, so counts and shares are approximate.", "A shell's centre is the mean energy of the middle 80% of its filled states, over all its element's atoms, and its marks are the means around their 10% and 90% points. Its count includes its share of the bonds, so a formally empty shell has one too.", "In our tests against measurement (in arXiv:1505.05245 and arXiv:2007.11150), r²SCAN put the d states of Zn and Cd 1.6 to 3.2 eV too high.", "Energies are from the Fermi level, and states are counted down to −12 eV, or −17 for Y 4d and Zn 3d. A shell may have gaps between its marks, so its centre is a mean and needn't be a level. Weight in a distant band can pull a mark far out, and the centre too.", "Densities of states are of both spins, and are converged to about 5%, except beside narrow peaks and in dips. Those at the Fermi level are averaged over about 0.1 eV, so beside a steep edge they take in its tail.", "The rest of the states lies in shells that aren't named, such as most elements' outer s, or in no orbital, as between the atoms. Most metals' empty p shells aren't projected on, so their neighbours' counts and shares take in part of that weight.", "The d shell of Y is wide enough to take in part of the neighbours' states, so its weight in the filled states and at the Fermi level can be too high."], "values": {"filled_shells": {"Y 4d": {"electrons_per_atom": 2.4, "centre_eV": -1.85, "lower_mark_eV": -4.5, "upper_mark_eV": -0.3}, "Rh 4d": {"electrons_per_atom": 8.4, "centre_eV": -2.34, "lower_mark_eV": -3.1, "upper_mark_eV": -1.3}, "Zn 3d": {"electrons_per_atom": 9.9, "centre_eV": -7.23, "lower_mark_eV": -7.3, "upper_mark_eV": -7.1}}, "states_at_the_fermi_level_per_eV_per_atom": 0.76, "mean_states_per_eV_per_atom_in_ranges_from_the_fermi_level": {"−1.5 to 0 eV": 0.65, "−0.3 to 0 eV": 0.68, "0 to 0.3 eV": 0.82, "0 to 1.5 eV": 0.64}, "shares_at_the_fermi_level_percent": {"Y 4d": 70, "Rh 4d": 6, "Zn 3d": 1, "the rest": 23}, "states_at_the_fermi_level_per_eV_per_atom_of_its_element": {"Y 4d": 1.06, "Rh 4d": 0.44, "Zn 3d": 0.02}}, "structure": {"cell": {"a": 3.533, "c": 17.681}, "sites": [["Y", "1a", 0, 0, 0], ["Y", "2g", 0, 0, 0.2032], ["Y", "2g", 0, 0, 0.4073], ["Rh", "1d", 0.5, 0.5, 0.5], ["Zn", "2h", 0.5, 0.5, 0.1019], ["Zn", "2h", 0.5, 0.5, 0.3031]], "relaxed_in": "r²SCAN", "starting_structure": "a calculated one from the Alexandria database"}, "ground_state": {"method": "r²SCAN", "program": "our DFT code", "energy_above_hull_meV_per_atom": 11, "magnetic_order": "none"}, "notes_on_the_results": {"notes": ["Within 1.5 eV of the Fermi level the density of states, per eV and atom and averaged over about 0.1 eV, is highest (1.08) at the upper end of that range. Within 1.5 eV of the Fermi level it is lowest (0.41) at +0.70 eV."]}, "run_times": {"this_property": ["Our DFT code, r²SCAN single point with density of states (10 atoms, 300 k-points, 1,444-point k-mesh for the density of states): 22 s on 16 vCPUs (AMD EPYC)."]}}